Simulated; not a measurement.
{"title": "A matched pair for the selective deposition of HfO₂: HfCp(NMe₂)₃, with Si(nPr)(OMe)₃ as the inhibitor, on Cu(111) and on SiO₂", "precursor": "HfCp(NMe₂)₃ [(cyclopentadienyl)tris(dimethylamido)hafnium]", "inhibitor": "Si(nPr)(OMe)₃ [trimethoxy(propyl)silane]", "co-reactant": "H₂O [water]", "series": ["Selective deposition: each precursor, after Si(nPr)(OMe)₃ [trimethoxy(propyl)silane], on two surfaces. The first is bare Cu(111), and the second is amorphous SiO₂ with 4.1 OH per nm²", "Selective deposition: HfCp(NMe₂)₃ [(cyclopentadienyl)tris(dimethylamido)hafnium], after each inhibitor, on two surfaces. The first is bare Cu(111), and the second is amorphous SiO₂ with 4.1 OH per nm²"], "method": "Plane-wave PAW DFT, on periodic slabs. Learned potentials quenched any glass and proposed the poses and paths, and r²SCAN+rVV10 refined the lowest, so it gives the structures, bond lengths and charges. The other functionals' energies are single points on those structures, with hybrids only where the slab has a gap. A lower pose or path may exist, and only a few sorts of first reaction were searched. On a layer those were up to three sorts at what is left of the surface, and one attack on the inhibitor.", "known_errors": "Such calculations failed our test of whether they predict a measured selectivity. A kinetic rule, which we fixed beforehand, turned their energies into a call of growth on one surface, on the other, or with no selectivity. It was right for 22 of 50 published cases (44%), where always saying “no selectivity” is right for 25. Of the 25 selective cases it got 6 and had 3 backwards, and it called 9 of the other 25 selective. Where all the functionals agreed it was right for 19 of 38. On 24 further cases it got 11, as does that same guess. This tests the slabs, the energies and that rule together, and says nothing of any one energy's accuracy. The simpler comparisons of rates that are given here weren't tested themselves, and neither they nor the methods' agreement should be read as a forecast of whether or where a film grows. Each surface is one small, ideal patch, which is taken to stay as it is. A rate is that of the most reactive site that was found, however scarce, so a face with few such sites can seem as reactive as one with many. Steps, grain boundaries, dirt, later reactions, the precursor's decomposition in the gas and the growth of nuclei are left out, so a ratio of first steps' rates isn't a film's selectivity. This method's transition states missed our check against measurements: r²SCAN+rVV10 put 18 of 19, mostly of small molecules on silicon and metals, lower against the gas than experiments do, and was off by 0.38 eV on average (76% of their mean size, or 3.7 decades in a rate at 250 °C), and rev-vdW-DF2 by 0.30 eV (59%). A second check judged r²SCAN+rVV10's mean errors by pass marks that we fixed beforehand. Its measurements are mostly of small molecules, and its desorptions mostly of weakly bound ones, near 200 K. The 55 free-energy barriers to desorption from metals were 22% off, mostly too high, which passes, but is no better than guessing one value for all (rev-vdW-DF2 was 30% off, mostly too low, and misses). Without Au and Ag r²SCAN+rVV10's error is 32%, which would miss. The 31 on bare oxides and graphite were 18% off, which passes (rev-vdW-DF2 was 29% off, and misses). The 20 prefactors of desorption were 1.5 decades off, mostly too high, which only just passes, but is no better than guessing one value for all. The 16 free-energy barriers to a first reaction on metals were 26% off, mostly too low, which misses (rev-vdW-DF2 was 26% off, mostly too low, and misses). The 14 free-energy barriers to a layer's decomposition on metals were 51% off, mostly too high, which misses, and is no better than guessing one value for all (rev-vdW-DF2 was 50% off, and misses). The worst was four times too high, in a perfect layer that left its fragments no free site, and 3 more layers gave no value. The 10 chances that a precursor reacts at a collision were 4.2 decades off, too high in 8, which misses, and is no better than guessing one value for all (rev-vdW-DF2 was 4.0 decades off, too high in 8, and misses). About half of those references are our estimates from the dose that saturates a face, whereas the calculation is for its best site. The 12 chances that H₂ or CH₄ reacts at a collision with a metal were 1.6 decades off, too high in 12, which passes (rev-vdW-DF2 was 1.0 decades off, too high in 10, and passes). The 43 full layers' densities were 27% off, which misses. On metals the outcome was right for 42 of 43 molecules that react on heating, and 18 of 27 that leave whole, which misses. Another 5 of its slowest cases hadn't ended. No rate was checked for a precursor of Mo, Ru or Hf, on a native oxide, or for any precursor on a layer. The SiO₂ slab isn't in its lowest form. The values here count from the slab as it was prepared, unless they say otherwise.", "definitions": "Energies are electronic ones, in eV, with no zero-point term. A binding energy, a top and a reaction energy count from the surface and the molecule apart, and are negative where they lie lower. A reaction's top is its highest saddle, or what stands in for one, and its products may lie higher still. Its barrier is that top above the whole molecule's bound state, as it's given. No barrier was searched between that state and the gas or a path's start, so the desorption barrier is taken as the binding's size. A reaction's values are those of the site where its path was followed, and its product may lie lower at another. A table of the fastest reaction's rates takes each method's own fastest at each temperature. But on a layer each reaction's way in from the gas was followed too, and gives the top where it's the harder step. A layer's loss counts from the intact layer, with any co-reactant apart. It's that of one of the better-held molecules, so a weaker one may go sooner, and the last ones later. A method that has no value for it is given r²SCAN+rVV10's in the fates. Those and the uptakes are a freshly dosed layer's, before any co-reactant. A star marks what is bound to the surface, and ·H a molecule or ligand that has taken up a hydrogen.", "rates": {"about": "Rates are by transition-state theory, from each named method's energies on r²SCAN+rVV10's structures, with a value for each temperature. The spread is the range of the methods' logarithms. rev-vdW-DF2 and optB88-vdW are close kin, so their agreement shows little. Gases are ideal, with their translation, rigid rotation, symmetry number and spin. Calculated vibrations are r²SCAN+rVV10's harmonic ones, of the whole molecule and of the surface's light atoms that it engages. A small imaginary one counts as real, and any under 50 cm⁻¹ is raised to that. Estimated vibrations come from a rule of ours, which turns a gas's rigid motions into soft vibrations and is fitted to calculated ones, so their prefactors are only typical ones. On 919 calculated states, most of them outside that fit, it misses the free energy's thermal part by 12% on average (about 13-fold in a rate at 280 °C), and by far more with bulky ligands, so it's shifted to match a like calculated state where there is one. For a bulky precursor that is bonded or reacting on an insulator's layer, that shift instead comes from fits of ours to how tightly its structure is held, made on about 4,000 calculated states. With each face left out in turn, they miss those states' thermal part by 5% on average (about threefold in a rate at 250 °C). They're less sure in the most crowded states, and at a top that is no saddle. Every site is taken to cover 0.2 nm², to match the calculated one, to ignore its neighbours and to trap each molecule that strikes it while it's empty. Desorption follows from that by detailed balance. “At once” marks a constant over kT/h, about 10¹³ s⁻¹, where this theory fails and no spread is given. A reaction's rate is how fast an unreacted site is converted for good, if that were its only reaction. A product can fall back until its by-product leaves, or until a further step uses it up, which is assumed to take a second. Only the time that a site spends unreacted is counted, so a rate can exceed that step's. A layer's group that leaves as a molecule counts as lost only once it's in the gas. An H atom that splits off an arriving molecule on a metal is assumed not to return. The rate includes the wait for a molecule, so it can't exceed the collisions, and methods that all reach that limit may still differ on the barrier. Tunnelling, other conformers and a weakly bound molecule's free gliding are left out, so the spread isn't the whole error. These are single steps on an ideal face, and not rates of growth.", "celsius": [150, 250, 350], "pressures_Pa": {"precursor": 10, "inhibitor": 100, "co-reactant": 100}}, "surfaces": {"Cu(111)": {"is": "bare Cu(111)", "work_function_eV": {"r²SCAN+rVV10": 4.93}}, "SiO₂": {"is": "amorphous SiO₂ with 4.1 OH per nm²", "note": "This is one patch of 1.5 nm² of one glass, whose sites differ from each other and from other patches'. It has strained small rings, and hollows about 5 Å deep.", "slab's_band_edges_from_the_vacuum_eV": {"r²SCAN+rVV10": {"highest_filled": -8.15, "lowest_empty": -1.93}, "HSE06-D3(BJ)": {"highest_filled": -9.09, "lowest_empty": -1.75}}}}, "precursor_on_the_clean_surfaces": {"Cu(111)": {"cell": "0.88 nm², 64 atoms before the gas, 4×4 k-points and 510 eV", "doubts": ["Some of these results are doubtful; see the notes after them."], "whole_molecule": {"held_by": "3 bonds between its N and the face's Cu and 3 bonds between its Hf and the face's Cu", "shortest_distances_Å": {"its N to the face's Cu": 2.24, "its Hf to the face's Cu": 3.09}, "its_most_stretched_bond": "Hf–N, by 4%", "bader_charge_of_the_bound_molecule_e": 0.0, "binding_energy_eV": {"r²SCAN+rVV10": -1.37, "rev-vdW-DF2": -0.8, "optB88-vdW": -1.01, "spread": "0.57 eV (42%)"}, "vibrations": "calculated", "desorption": {"log10_prefactor_per_second_at_250_C": 21.4, "log10_rate_constant_per_second": {"r²SCAN+rVV10": [5.9, 8.9, 10.8], "rev-vdW-DF2": [12.6, "at once", "at once"], "optB88-vdW": [10.1, 12.3, "at once"], "spread": [6.7, null, null]}}}, "fastest_reaction_by_r²SCAN+rVV10_at_250_C": {"equation": "HfCp(NMe₂)₃ → C₁₁H₂₂HfN₃* + H*, by C–H scission", "doubts": ["Some of these results are doubtful; see the notes after them."], "sort": "scission of one of its C–H bonds", "lengths_at_its_top_Å": {"C–H, parting": 1.83}, "bader_charge_of_the_gas's_atoms_at_its_end_e": 0.03, "reaction_energy_eV": {"r²SCAN+rVV10": -0.87, "rev-vdW-DF2": -0.5, "optB88-vdW": -0.7, "spread": "0.37 eV (43%)"}, "vibrations": "calculated", "log10_prefactor_per_second_at_250_C": 15.0, "notes_on_the_results": {"doubts": ["By r²SCAN+rVV10 at 250 °C its H could return within a second, so its rate holds only if that H is carried off."]}}, "other_reactions": [{"equation": "HfCp(NMe₂)₃ → Hf(C₅H₅)(NMe₂)₂* + NMe₂*", "doubts": ["Some of these results are doubtful; see the notes after them."], "r²SCAN+rVV10": {"reaction_energy_eV": -1.3}, "notes_on_the_results": {"doubts": ["At 250 °C its product mostly falls back.", "On its path the molecule comes near its periodic image, so the values include that contact."]}}, {"equation": "HfCp(NMe₂)₃ → Hf(NMe₂)₃* + C₅H₅*", "doubts": ["Some of these results are doubtful; see the notes after them."], "r²SCAN+rVV10": {"reaction_energy_eV": -1.75}, "notes_on_the_results": {"doubts": ["Another proposed path, which might be lower, came to nothing in DFT.", "On its path the molecule comes near its periodic image, so the values include that contact.", "Its reaction energy is that of a lower form of the product, to which no way was calculated."]}}], "notes_on_the_results": {"doubts": ["The bound molecule comes within 2.3 Å of its periodic image, so its energy includes that contact."]}}, "SiO₂": {"doubts": ["Some of these results are doubtful; see the notes after them."], "whole_molecule": {"held_by": "1 hydrogen bond between its N and the face's H", "shortest_distances_Å": {"its N to the face's H": 1.6}, "its_most_stretched_bond": "Hf–N, by 5%", "bader_charge_of_the_bound_molecule_e": 0.15, "binding_energy_eV": {"r²SCAN+rVV10": -1.3, "rev-vdW-DF2": -1.15, "optB88-vdW": -1.51, "HSE06-D3(BJ)": -1.37, "ωB97M-V": -1.32, "spread": "0.36 eV (28%)"}, "vibrations": "calculated", "desorption": {"log10_prefactor_per_second_at_250_C": 20.6, "log10_rate_constant_per_second": {"r²SCAN+rVV10": [6.2, 9.0, 10.9], "rev-vdW-DF2": [8.0, 10.4, 12.0], "optB88-vdW": [3.7, 6.9, 9.1], "HSE06-D3(BJ)": [5.4, 8.3, 10.3], "ωB97M-V": [6.0, 8.8, 10.7], "spread": [4.3, 3.5, 2.9]}}}, "fastest_reaction_by_r²SCAN+rVV10_at_250_C": {"equation": "O–H* + HfCp(NMe₂)₃ → O–Hf(C₅H₅)(NMe₂)₂* + HNMe₂", "sort": "exchange of its NMe₂ with the face's O–H", "lengths_at_its_top_Å": {"O–H, parting": 1.85, "H–N, forming": 1.02, "Hf–O, forming": 2.92}, "reaction_energy_with_the_by_product_in_the_gas_eV": {"r²SCAN+rVV10": -1.74, "rev-vdW-DF2": -1.66, "optB88-vdW": -1.95, "HSE06-D3(BJ)": -1.9, "ωB97M-V": -1.85, "spread": "0.29 eV (17%)"}, "desorption_barrier_of_the_by_product_eV": {"r²SCAN+rVV10": 0.58, "rev-vdW-DF2": 0.46, "optB88-vdW": 0.57, "HSE06-D3(BJ)": 0.44, "ωB97M-V": 0.62, "spread": "0.18 eV (31%)"}, "vibrations": "calculated"}, "other_reactions": [{"equation": "O–H* + HfCp(NMe₂)₃ → O–Hf(NMe₂)₃* + CpH", "doubts": ["Some of these results are doubtful; see the notes after them."], "r²SCAN+rVV10": {"reaction_energy_with_the_by_product_in_the_gas_eV": -0.67}, "notes_on_the_results": {"doubts": ["Another proposed path, which might be lower, came to nothing in DFT."]}}], "notes_on_the_results": {"doubts": ["One of its paths starts from a minimum at about -1.8 eV in r²SCAN+rVV10, which lies below the bound molecule but wasn't counted as whole. A molecule that settles there is held more firmly, and may face higher barriers, than is given."]}}}, "inhibitor_on_the_clean_surfaces": {"Cu(111)": {"cell": "1.48 nm², 108 atoms before the gas, 3×3 k-points and 540 eV", "whole_molecule": {"held_by": "no bond or hydrogen bond, going by distances", "shortest_distances_Å": {"its O to the face's Cu": 2.24}, "bader_charge_of_the_bound_molecule_e": -0.05, "binding_energy_eV": {"r²SCAN+rVV10": -1.28, "rev-vdW-DF2": -0.89, "optB88-vdW": -1.09, "spread": "0.39 eV (30%)"}, "vibrations": "calculated", "desorption": {"log10_prefactor_per_second_at_250_C": 18.7, "log10_rate_constant_per_second": {"r²SCAN+rVV10": [4.3, 7.1, 8.9], "rev-vdW-DF2": [9.0, 10.9, 12.1], "optB88-vdW": [6.6, 8.9, 10.5], "spread": [4.7, 3.8, 3.2]}}}, "fastest_reaction_by_r²SCAN+rVV10_at_250_C": {"equation": "Si(nPr)(OMe)₃ → C₆H₁₅O₃Si* + H*, by C–H scission", "doubts": ["Some of these results are doubtful; see the notes after them."], "sort": "scission of one of its C–H bonds", "lengths_at_its_top_Å": {"C–H, parting": 1.71}, "bader_charge_of_the_gas's_atoms_at_its_end_e": -0.66, "reaction_energy_eV": {"r²SCAN+rVV10": -0.72, "rev-vdW-DF2": -0.12, "optB88-vdW": -0.22, "spread": "0.60 eV (83%)"}, "vibrations": "calculated and estimated", "log10_prefactor_per_second_at_250_C": 12.2, "notes_on_the_results": {"doubts": ["By r²SCAN+rVV10 at 250 °C its H could return within a second, so its rate holds only if that H is carried off.", "Its reaction energy is that of a lower form of the product, to which no way was calculated."]}}, "other_reactions": [{"equation": "Si(nPr)(OMe)₃ → Si(nPr)(OMe)₂* + OMe*", "doubts": ["Some of these results are doubtful; see the notes after them."], "r²SCAN+rVV10": {"reaction_energy_eV": -0.55}, "notes_on_the_results": {"doubts": ["At 250 °C its product mostly falls back.", "Its reaction energy is that of a lower form of the product, to which no way was calculated."]}}]}, "SiO₂": {"whole_molecule": {"held_by": "2 hydrogen bonds between its O and the face's H", "shortest_distances_Å": {"its O to the face's H": 1.68}, "bader_charge_of_the_bound_molecule_e": 0.07, "binding_energy_eV": {"r²SCAN+rVV10": -1.42, "rev-vdW-DF2": -1.36, "optB88-vdW": -1.7, "HSE06-D3(BJ)": -1.54, "ωB97M-V": -1.47, "spread": "0.34 eV (24%)"}, "vibrations": "calculated", "desorption": {"log10_prefactor_per_second_at_250_C": 20.5, "log10_rate_constant_per_second": {"r²SCAN+rVV10": [4.8, 7.8, 9.9], "rev-vdW-DF2": [5.6, 8.5, 10.4], "optB88-vdW": [1.5, 5.2, 7.6], "HSE06-D3(BJ)": [3.4, 6.7, 8.9], "ωB97M-V": [4.3, 7.4, 9.5], "spread": [4.1, 3.3, 2.8]}}}, "fastest_reaction_by_r²SCAN+rVV10_at_250_C": {"equation": "O–H* + Si(nPr)(OMe)₃ → O–Si(nPr)(OMe)₂* + MeOH", "sort": "exchange of its OMe with the face's O–H", "lengths_at_its_top_Å": {"O–H, parting": 1.36, "Si–O, parting": 1.78, "H–O, forming": 1.08, "Si–O, forming": 2.09}, "reaction_energy_with_the_by_product_in_the_gas_eV": {"r²SCAN+rVV10": -0.9, "rev-vdW-DF2": -0.85, "optB88-vdW": -1.02, "HSE06-D3(BJ)": -1.0, "ωB97M-V": -0.91, "spread": "0.17 eV (19%)"}, "desorption_barrier_of_the_by_product_eV": {"r²SCAN+rVV10": 0.4, "rev-vdW-DF2": 0.32, "optB88-vdW": 0.43, "HSE06-D3(BJ)": 0.33, "ωB97M-V": 0.39, "spread": "0.11 eV (27%)"}, "vibrations": "calculated", "log10_prefactor_per_second_at_250_C": 12.0}}}, "inhibitor_layers": {"Cu(111)": {"form": "a layer of SiC₆H₁₅O₃ from Si(nPr)(OMe)₃, held by C–Cu and O–Cu bonds (Si(nPr)(OMe)₃ → SiC₆H₁₅O₃* + ½ H₂)", "molecules_in_the_cell": 3, "molecules_per_nm2": 2.0, "height_Å": 6.2, "bonds_to_the_face": {"C–Cu": {"for_each_molecule": 1.0, "mean_Å": 2.05}}, "share_of_the_face_hidden_from_above": 0.94, "widest_opening_from_above_Å": 1.5, "widest_opening_with_one_missing_Å": 4.8, "energy_of_adding_the_first_eV": {"r²SCAN+rVV10": -0.35, "rev-vdW-DF2": 0.07, "optB88-vdW": -0.09, "spread": "0.42 eV (120%)"}, "notes_on_the_results": {"doubts": ["By r²SCAN+rVV10 this form wouldn't be taken up in 100 s at 100 Pa and then stay for a second, between 100 and 300 °C, so the layer may not form.", "At 200 °C, with the inhibitor at 100 Pa and what it gives off at 0.1 Pa, this layer's free energy is about 1.4 eV a cell above that of the clean face, by r²SCAN+rVV10 and a lone molecule's thermal terms. So it would fill only with more of the inhibitor, or less of that gas."]}}, "SiO₂": {"form": "a layer of SiC₅H₁₃O₂ from Si(nPr)(OMe)₃, held by Si–O bonds, in place of some of the face's H (Si(nPr)(OMe)₃ + H* → SiC₅H₁₃O₂* + CH₄O)", "molecules_in_the_cell": 4, "molecules_per_nm2": 2.8, "height_Å": 4.7, "bonds_to_the_face": {"Si–O": {"for_each_molecule": 1.0, "mean_Å": 1.64}}, "hydrogen_bonds": {"the face's O–H to its O": {"for_each_molecule": 0.2, "mean_Å": 1.66}}, "share_of_the_face_hidden_from_above": 0.97, "widest_opening_from_above_Å": 0.7, "widest_opening_with_one_missing_Å": 4.2, "face's_protons_left_in_the_cell": {"O–H": 2}, "energy_of_adding_the_first_eV": {"r²SCAN+rVV10": -0.97, "rev-vdW-DF2": -0.94, "optB88-vdW": -1.12, "HSE06-D3(BJ)": -1.1, "ωB97M-V": -1.0, "spread": "0.18 eV (19%)"}, "loss_by_heat": {"equation": "C₅H₁₃O₂Si* + H* → C₃H₈ + C₂H₆O₂Si*", "doubts": ["The step C₅H₁₃O₂Si* + H* → C₃H₈ + C₂H₆O₂Si* uses up a cell's 2 remaining acidic H, so by itself it can take at most 2 of its 4 molecules, and only thins the layer.", "Some of these results are doubtful; see the notes after them."], "reaction_energy_with_the_by_product_in_the_gas_eV": {"r²SCAN+rVV10": -0.63, "rev-vdW-DF2": -0.66, "optB88-vdW": -0.49, "HSE06-D3(BJ)": -0.66, "ωB97M-V": -0.55, "spread": "0.17 eV (27%)"}, "vibrations": "calculated", "log10_rate_per_molecule_per_second": {"r²SCAN+rVV10": [-17.2, -11.5, -7.6], "rev-vdW-DF2": [-16.5, -10.9, -7.1], "optB88-vdW": [-17.7, -11.9, -8.0], "HSE06-D3(BJ)": [-17.9, -12.1, -8.1], "ωB97M-V": [-19.4, -13.3, -9.1], "spread": [2.9, 2.4, 2.0]}, "notes_on_the_results": {"doubts": ["A stretch of its way has no located saddle, and a higher one may lie there.", "The step C₅H₁₃O₃Si* + H* → C₅H₁₄O₃Si uses up a cell's 2 remaining acidic H, so by itself it can take at most 2 of its 4 molecules, and only thins the layer.", "The layer is crowded, in that its weakest molecule gains 0.3 eV less than a lone one in r²SCAN+rVV10. Any one molecule's loss can relieve that, so a fast loss may only thin the layer."]}}, "loss_by_H₂O": {"equation": "C₅H₁₃O₂Si* + H₂O → C₅H₁₄O₃Si + H*", "doubts": ["Some of these results are doubtful; see the notes after them."], "reaction_energy_with_the_by_product_in_the_gas_eV": {"r²SCAN+rVV10": 1.01, "rev-vdW-DF2": 0.88, "optB88-vdW": 1.29, "HSE06-D3(BJ)": 1.08, "ωB97M-V": 1.17, "spread": "0.41 eV (41%)"}, "vibrations": "calculated", "log10_rate_per_molecule_per_second": {"r²SCAN+rVV10": [-9.8, -7.7, -6.3], "rev-vdW-DF2": [-10.0, -7.9, -6.5], "optB88-vdW": [-10.1, -8.0, -6.5], "HSE06-D3(BJ)": [-11.5, -9.1, -7.5], "ωB97M-V": [-11.2, -8.8, -7.3], "spread": [1.7, 1.4, 1.2]}, "notes_on_the_results": {"doubts": ["The layer is crowded, in that its weakest molecule gains 0.3 eV less than a lone one in r²SCAN+rVV10. Any one molecule's loss can relieve that, so a fast loss may only thin the layer."]}}, "notes_on_the_results": {"doubts": ["By r²SCAN+rVV10 this form wouldn't be taken up in 100 s at 100 Pa and then stay for a second, between 100 and 300 °C, so the layer may not form."]}}}, "precursor_on_a_full_layer": {"Cu(111)": "It wasn't calculated, since this layer isn't shown to stay at any of these temperatures, by any of the methods."}, "precursor_on_a_layer_with_one_molecule_missing": {"Cu(111)": "It wasn't calculated, since this layer isn't shown to stay at any of these temperatures, by any of the methods.", "SiO₂": {"note": "These take the layer as given, though r²SCAN+rVV10 doesn't show it to stay at 150 or 250 or 350 °C.", "not_searched": ["The clean face's reaction O–H* + HfCp(NMe₂)₃ → O–Hf(NMe₂)₃* + CpH wasn't searched here."], "whole_molecule": {"held_by": "no bond or hydrogen bond, going by distances", "shortest_distances_Å": {"its H to an inhibitor's Si": 2.95}, "height_of_its_Hf_above_the_undisturbed_layer's_highest_heavy_atom_Å": 0.6, "bader_charge_of_the_bound_molecule_e": 0.02, "binding_energy_eV": {"r²SCAN+rVV10": -0.93, "rev-vdW-DF2": -0.85, "optB88-vdW": -1.28, "HSE06-D3(BJ)": -0.96, "ωB97M-V": -1.05, "spread": "0.43 eV (46%)"}, "vibrations": "estimated", "desorption": {"log10_prefactor_per_second_at_250_C": 19.1, "log10_rate_constant_per_second": {"r²SCAN+rVV10": [9.4, 11.3, 12.5], "rev-vdW-DF2": [10.3, 12.0, "at once"], "optB88-vdW": [5.2, 7.9, 9.6], "HSE06-D3(BJ)": [9.0, 11.0, 12.3], "ωB97M-V": [7.9, 10.1, 11.5], "spread": [5.1, 4.1, null]}}}, "other_reactions": [{"equation": "O–[C₅H₁₃O₂Si]* + HfCp(NMe₂)₃ → O–Hf(C₅H₅)(NMe₂)₂* + [C₅H₁₃O₂Si]NMe₂, where the inhibitor's group is in square brackets", "doubts": ["Some of these results are doubtful; see the notes after them."], "r²SCAN+rVV10": {"reaction_energy_with_the_by_product_in_the_gas_eV": 0.07}, "notes_on_the_results": {"doubts": ["Its saddle wasn't followed down to the reactants and the products."]}}]}}, "comparison": {"about": "These are calculated steps on ideal slabs, and no forecast of whether or where a film grows, even where the methods agree. A rule that we built on such steps called 22 of 50 published cases of selective deposition rightly (44%), where always saying “no selectivity” gets 25. What follows comes from the same states as the rates above. The precursor's uptake is how often an empty site gains it for at least a second. Where the bound molecule stays that long, every collision is assumed to count, less any that a calculated saddle before that state turns back. Otherwise it's the collisions times the chance of its likeliest reaction that leaves its central atom there. It has a range where a product can fall back or carry that atom off, or where the whole molecule, if it ignored its neighbours, would fill most sites but leaves within a second, as the further step that uses that state up takes a second or no time. Where r²SCAN+rVV10 has a by-product leave within that second, its calculated exit is the further step, and gives no range. By our own criterion the inhibitor stays where a lone molecule takes the layer's form within 100 s at 100 Pa, and then can't return to the gas within a second. A form that loses an H to a metal, or an acidic one to a bare metallic nitride's N or a metal's adsorbed O (whose hop to the metal is assumed), stays instead unless it's over 0.2 eV uphill in free energy, with that H adsorbed or gone as H₂ at 0.1 Pa, and always where we lack the H's energy. The layer is then taken to be complete, unless heat removes one of its molecules, or takes one over the top of a scission on a metal (other than a β hydrogen's), within a second, which may only thin it, and the precursor then has no rate. Nor has it where a form that wouldn't last crosses such a top, or loses one of two fragments other than H, sooner than it returns to the gas. Otherwise, where no form stays the surface is taken to be clean, though a few molecules may still break there, and where only another form does, whose layer wasn't calculated, the precursor has no rate. A layer is full by our own cut-off on what a further molecule gains, and a missing molecule's site is as it was before the inhibitor came. Further bonds, cross-links and reactions of a molecule's leftover ligands are left out, and only a few sorts of loss were searched. A form that has given off a by-product is assumed not to return, though on a hydroxylated oxide it might, by taking a neighbouring OH's proton.", "the_inhibitor's_fate": {"Cu(111)": {"r²SCAN+rVV10": ["doesn't stay", "doesn't stay", "doesn't stay"], "rev-vdW-DF2": ["doesn't stay", "doesn't stay", "doesn't stay"], "optB88-vdW": ["doesn't stay", "doesn't stay", "doesn't stay"]}, "SiO₂": {"r²SCAN+rVV10": ["reacts too slowly to stay", "reacts too slowly to stay", "reacts too slowly to stay"], "rev-vdW-DF2": ["reacts too slowly to stay", "reacts too slowly to stay", "reacts too slowly to stay"], "optB88-vdW": ["reacts too slowly to stay", "stays", "stays"], "HSE06-D3(BJ)": ["reacts too slowly to stay", "reacts too slowly to stay", "reacts too slowly to stay"], "ωB97M-V": ["reacts too slowly to stay", "reacts too slowly to stay", "reacts too slowly to stay"]}}, "log10_of_the_precursor's_uptake_on_Cu(111)_over_that_on_SiO₂": {"without the inhibitor": {"r²SCAN+rVV10": [0.0, -0.1, -0.8], "rev-vdW-DF2": [-1.6, -2.5, -3.1], "optB88-vdW": [-0.1, -0.8, -1.6], "spread": [1.6, 2.4, 2.3]}}, "at_250_C": {"the inhibitor": "By r²SCAN+rVV10, on Cu(111) the inhibitor doesn't stay, and on SiO₂ it reacts too slowly to stay. On SiO₂ the inhibitor would react in about 10^3.2 s, so a longer dose or a slightly lower barrier would leave some of it. By optB88-vdW, on SiO₂ it stays.", "without the inhibitor": "By r²SCAN+rVV10, on Cu(111) the precursor is taken up by reacting (HfCp(NMe₂)₃ → C₁₁H₂₂HfN₃* + H*, by C–H scission), at about 10^4 s⁻¹. On Cu(111) that holds only if the H that it loses doesn't return, which is unlikely unless it reacts further, as the step is uphill in free energy even with that H gone as H₂. On SiO₂ the precursor is taken up by reacting (O–H* + HfCp(NMe₂)₃ → O–Hf(C₅H₅)(NMe₂)₂* + HNMe₂), at about 10^4 s⁻¹. Its calculated uptake is within tenfold on the two by r²SCAN+rVV10 and optB88-vdW, but at least tenfold faster on SiO₂ by rev-vdW-DF2. It's over 1 s⁻¹ on both by all 3 methods."}}}